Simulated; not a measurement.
{"formula": "Ba2S3", "space_group": "I4_1md", "property": "spontaneous polarisation and its reversal", "method": {"name": "r²SCAN+rVV10, with a search for a non-polar structure from which the Berry phase could be followed, at 0 K", "program": "The DFT code, with our own scripts for that search"}, "notes": ["The reference was relaxed with its symmetry held, and is given with its own axes, origin and order of sites.", "The remaining notes are on the crystal's structure and ground state.", "The gap in r²SCAN+rVV10 is typically 20 to 30% too narrow, by our tests."], "caution": "Some of these results are doubtful; see the notes after them.", "values": {"spontaneous_polarisation_μC_per_cm2": null, "switching_barrier_upper_bound_meV_per_atom": null, "polar_well_depth_upper_bound_meV_per_atom": null, "ideal_switching_field_upper_bound_MV_per_cm": null, "reference_energy_above_the_crystal_meV_per_atom": 192, "reference_structure": {"space_group": "I4_1/amd", "origin_choice": 2, "cell": {"a": 5.714, "c": 16.538}, "sites": [["Ba", "8e", 0, 0.25, 0.0726], ["S", "4a", 0, 0.75, 0.125], ["S", "8d", 0, 0, 0.5]]}}, "structure": {"cell": {"a": 5.949, "c": 16.091}, "sites": [["Ba", "4a", 0, 0, 0], ["Ba", "4a", 0, 0, 0.4003], ["S", "4a", 0, 0, 0.1978], ["S", "8b", 0, 0.3226, 0.8376]], "relaxed_in": "r²SCAN+rVV10", "starting_structure": "a calculated one from the Materials Project"}, "ground_state": {"method": "r²SCAN+rVV10", "program": "dft", "energy_above_hull_meV_per_atom": 40, "magnetic_order": "none"}, "notes_on_the_results": {"notes": ["No polarisation or barrier is given. The reference is a non-polar structure halfway to the reversed crystal, but it has no gap, or one under 0.15 eV, in r²SCAN+rVV10 (whose gaps are usually too narrow). Routes that move the atoms far, as a large turn of a group does, or that shear the cell much, as sliding layers do, aren't tried.", "With no path to it, a reference this high says little of how firmly the crystal is polar, and no depth is given for the polar well."], "on_the_method": {"known_error": "In our tests on eight crystals a second program repeated the reference's energy within about 4 meV per atom, but those references all had sound paths to their crystals, and lay less than 200 meV per atom above them."}}, "run_times": {"this_property": ["r²SCAN+rVV10 relaxation (10 atoms, 32 k-points, 5 steps): 67 s on 4 vCPUs (AMD EPYC).", "r²SCAN+rVV10 relaxation (10 atoms, 147 k-points, 5 steps): 23 s on 16 vCPUs (AMD EPYC).", "r²SCAN+rVV10 single point (10 atoms, 392 k-points): 21 s on 4 vCPUs (AMD EPYC).", "Together these used 12 vCPU-minutes."]}}